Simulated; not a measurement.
{"formula": "Rb3YNp2S6", "space_group": "C2/m", "property": "refractive index and optical absorption", "method": {"name": "r²SCAN+rVV10 by independent particles, moved to HSE06's gap, without excitons, local fields, phonons or spin–orbit coupling", "program": "dft", "known_error": "In our test on PbTe, whose gap spin–orbit coupling nearly closes, this method falsely made it a solar cell of 28% efficiency."}, "notes": ["Spin–orbit coupling, which is left out, splits a partly filled f shell, and may change the gap and this spectrum markedly.", "The onsets share the error of HSE06's gap. We have no test on such magnets, and in our tests on four magnetic dioxides of actinides HSE06 missed the measured gap by 0.3 eV on average.", "Coordinates of k are in the reciprocal axes of the conventional cell.", "The remaining notes are on the crystal's structure and ground state.", "A partly filled 5f shell has several states in r²SCAN, and a calculation can end in one that is up to 0.1 eV per atom above the lowest, with another gap and another ranking of the magnetic orders.", "The ground state's moments on neptunium are the spins alone, without the orbital moments that spin–orbit coupling brings. The real moments on neptunium, and their order, may be quite different, or they may vanish.", "r²SCAN puts the filled 5f levels of neptunium too high and the empty ones too low, so the real gap may be much wider than r²SCAN's.", "The ground state's two gaps alone don't show whether spin–orbit coupling has inverted the bands.", "With spin–orbit coupling a gap in r²SCAN+rVV10 is usually too narrow, unless the bands are inverted, so it needn't be nearer the real one than the gap without.", "r²SCAN+rVV10 can choose the wrong magnetic order, or give one to a crystal that really has none."], "caution": "Some of these results are doubtful; see the notes after them.", "structure": {"cell": {"a": 7.157, "b": 12.395, "c": 7.961, "beta": 107.44}, "sites": [["Rb", "2a", 0, 0, 0], ["Rb", "4g", 0, 0.3326, 0], ["Y", "2d", 0, 0.5, 0.5], ["Np", "4h", 0, 0.1666, 0.5], ["S", "4i", 0.2384, 0, 0.6959], ["S", "8j", 0.2287, 0.3366, 0.6956]], "relaxed_in": "r²SCAN+rVV10", "starting_structure": "a calculated one from the Alexandria database"}, "values": {"refractive_index_at_long_wavelengths": 2.31, "electronic_permittivity": 5.35, "refractive_index_at_589_nm": 2.61, "refractive_index_at_589_nm_by_polarisation": {"perpendicular to the ab plane": 2.2, "along a": 2.8, "along b": 2.81}, "birefringence_at_long_wavelengths": 0.328, "birefringence_at_589_nm": 0.615, "abbe_number": null, "onset_of_direct_absorption_at_1_per_μm_eV": 1.79, "onset_above_band_gap_eV": 0.27, "onset_of_direct_absorption_at_10_per_μm_eV": 2.14, "direct_absorption_at_589_nm_per_μm": 9.6, "efficiency_of_an_ideal_solar_cell_0.5_μm_thick_by_direct_absorption_percent": 22.1}, "ground_state": {"method": "r²SCAN+rVV10", "program": "dft", "energy_above_hull_meV_per_atom": 0, "magnetic_order": "ferromagnetic", "kind_of_order_is_decided_in_this_method": false}, "notes_on_the_results": {"notes": ["Spin–orbit coupling takes much of r²SCAN+rVV10's gap, so this spectrum, which lacks it, may be far from the real one.", "Every transition is moved up by 0.94 eV, which makes the least direct gap 1.79 eV, as in HSE06. The band gap in HSE06 is 1.52 eV, and without phonons nothing is absorbed between the two.", "The transition across r²SCAN+rVV10's least direct gap, at the zone-boundary point k = (0.5, 0.5, −0.5), is weak: its Kane energy 2|p|²/m is 0.78 eV, as a mean over polarisations. The first transition at that point whose mean Kane energy is 1 eV or more lies 2.37 eV higher.", "Some polarisation reaches 1 per μm at 1.79 eV, and at 2.31 eV all of them do, a spread of 0.52 eV. The first polarisation lies along a and the last perpendicular to the ab plane, 90° apart.", "Up to 9 eV, the mean ε₂, smoothed by 0.1 eV, has peaks of 2.9 at 2.6 eV, 2.6 at 3.1 eV, 4.9 at 5.2 eV and 5.5 at 5.9 eV.", "Light of 589 nm lies above the direct gap, so the index there is the real part of a complex one, which we haven't tested and which can change fast with the wavelength. The mean index doesn't rise from 656 nm to 486, where it is 2.75 and 2.39, so it has no Abbe number.", "Sunlight (AM1.5G) offers 28.4 mA/cm² above the band gap of 1.52 eV, of which a film 500 nm thick on a mirror, with no reflection at its front, absorbs 19.8 by direct transitions. With only the radiative loss of a perfect absorber with that gap, a film's efficiency would be 22.1%. That is as uncertain as the absorption near the edge.", "The shift exceeds the gap that it corrects, so the strength of the absorption near the edge is uncertain. Where that absorption is strong, the index is uncertain too, even at long wavelengths. In a magnet one shift for all transitions is crude, and those within an ion's own shell, which colour many such crystals, are missing. With Np, spin–orbit coupling could lower the edge by anything from almost nothing to about 1.2 eV, and no value from this spectrum is corrected for that. If p, d or f levels of Np form a band edge, spin–orbit coupling mixes them, which can brighten a weak or forbidden transition, though not one that parity forbids, and can shrink the spread between polarisations. r²SCAN+rVV10 misplaces the f levels of Np, so the transitions from or to them are unreliable.", "The remaining notes are on the crystal's structure and ground state.", "The magnetic order is undecided, since the lowest states are too close to rank with confidence.", "The gap depends on the order: in r²SCAN+rVV10 and on the same k-points, another state, with opposed spins and no net moment, has a gap that is 0.14 eV wider."]}, "run_times": {"this_property": ["HSE06 single point with band energies, with its SCF unconverged (12 atoms, 3×3×3 k-mesh, bands at 6 k-points, spin-polarised): 73 s on 16 vCPUs (Intel Xeon).", "HSE06 single point with band energies, 2 runs (12 atoms, 3×3×3 k-mesh, bands at 6 k-points, spin-polarised): 6.0 to 6.5 min each on 16 vCPUs (Intel Xeon).", "PBEsol+U single point, 2 runs (12 atoms, 8 k-points, spin-polarised): 7 s to 1.8 min each on 4 vCPUs (Intel Xeon).", "PBEsol+U search for the lowest filling of the orbitals (12 atoms, 8 k-points, spin-polarised, light settings): 51 s on 4 vCPUs (Intel Xeon).", "r²SCAN+rVV10 single point with independent-particle optics, 2 runs (12 atoms, 162 k-points, spin-polarised): 3.2 min (1 k-point for the optics, 48 empty bands) and 19 min (90 empty bands, k·p interpolation between the k-points) on 16 vCPUs (Intel Xeon).", "Together these used 9.6 vCPU-hours."]}}